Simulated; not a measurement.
{"formula": "NiTaO(PO4)2", "space_group": "Pnma", "property": "relaxed structure and formation energy", "method": {"name": "r²SCAN+U (U = 2.4 eV on Ni)", "program": "dft", "known_error": "On oxides and halides with a U in our tests, it missed measured formation enthalpies by 0.03 eV per atom and volumes by 1% on average. Its competing phases and elements may have used any of our builds. Put on one zero, their energies agreed within 0.13 meV per atom in nine of ten, but about one magnetic run in fifty ended in another state."}, "notes": ["A learned potential took the relaxation's first steps, and DFT finished it. No distortion of lower symmetry was looked for, except any that an order of spins or orbitals brings, so the crystal may be unstable against one.", "The values with spin–orbit coupling rest on a further run, with no atom moved and the spins started along c. All the others leave it out.", "The hull is built from a list of measured and predicted phases of these elements, in the same method. Most of those were relaxed by a learned potential and then loosely by DFT, which in a few left the potential's cell as it was.", "The energies of the metals with a U, and of O₂, F₂ and Cl₂, each have a shift that is fitted to measured formation enthalpies.", "A label such as P1 counts that element's sites, in the structure's order.", "The formation energy is relative to Ni's fitted energy, bcc Ta, black P (measured enthalpies usually start from red P or else from white P, which lies higher) and O₂'s fitted energy.", "In our tests on oxides, the gap in r²SCAN with a U missed measured ones by 0.5 eV on average, and was about as often too wide as too narrow.", "r²SCAN+U can choose the wrong magnetic order, or give one to a crystal that really has none."], "caution": "Some of these results are doubtful; see the notes after them.", "structure": {"cell": {"a": 14.228, "b": 6.384, "c": 7.691}, "sites": [["Ni", "4a", 0, 0, 0], ["Ta", "4c", 0.1237, 0.25, 0.3491], ["P", "4c", 0.3154, 0.25, 0.3746], ["P", "4c", 0.4388, 0.25, 0.8469], ["O", "4c", 0.0211, 0.25, 0.5254], ["O", "4c", 0.0581, 0.25, 0.1462], ["O", "4c", 0.2454, 0.25, 0.5257], ["O", "4c", 0.247, 0.25, 0.2172], ["O", "4c", 0.4731, 0.25, 0.6594], ["O", "8d", 0.1223, 0.5564, 0.3784], ["O", "8d", 0.1168, 0.563, 0.8687]], "relaxed_in": "r²SCAN+U (U = 2.4 eV on Ni)", "before_relaxation": {"source": "a calculated one from the Materials Project", "space_group": "Pnma", "cell": {"a": 14.299, "b": 6.456, "c": 7.976}, "sites": [["Ni", "4a", 0, 0, 0], ["Ta", "4c", 0.1198, 0.25, 0.3448], ["P", "4c", 0.3135, 0.25, 0.3932], ["P", "4c", 0.4432, 0.25, 0.8438], ["O", "4c", 0.0219, 0.25, 0.5243], ["O", "4c", 0.0525, 0.25, 0.1501], ["O", "4c", 0.2396, 0.25, 0.5364], ["O", "4c", 0.247, 0.25, 0.2351], ["O", "4c", 0.4824, 0.25, 0.6646], ["O", "8d", 0.1189, 0.5568, 0.3701], ["O", "8d", 0.1255, 0.5552, 0.8957]]}}, "values": {"formation_energy_eV_per_atom": -2.33, "energy_above_hull_meV_per_atom": 129, "band_gap_eV": 0.34, "gap_is_direct": true, "least_direct_gap_eV": 0.34, "density_g_per_cm3": 4.24, "volume_Å3_per_atom": 13.43, "magnetic_order": "antiferromagnetic", "kind_of_order_is_decided_in_this_method": false, "net_moment_μB_per_formula_unit": 0.0, "formation_energy_with_spin_orbit_eV_per_atom": -2.329, "band_gap_with_spin_orbit_eV": 0.34, "dimensions_of_bonding": 3, "is_polar": false, "nearest_neighbours_Å": {"P–O": 1.52, "Ta–O": 1.82, "Ni–O": 1.99}, "neighbours": {"Ni": "6 O (2 at 1.99, 2 at 2.05 and 2 at 2.12 Å) [NiO₆ octahedron, angles 79 to 101°]", "Ta": "6 O at 1.82 to 2.20 Å [TaO₆ octahedron, uneven bonds, angles 68 to 102°]", "P1 and P2": "4 O at 1.52 to 1.55 Å", "O1, O3, O4 and O6": "1 P at 1.53 to 1.55 Å and 1 Ta at 1.97 to 2.20 Å (P–O–Ta 92 to 177°)", "O2": "1 Ta at 1.82 Å and 2 Ni at 2.12 Å", "O5": "1 P at 1.52 Å and 2 Ni at 2.05 Å", "O7": "1 P at 1.54 Å and 1 Ni at 1.99 Å (P–O–Ni 132°)"}, "shortest_distances_of_other_pairs_Å": {"Ni–Ni": 3.19, "Ni–Ta": 3.59}, "lowest_mixture_of_other_formulas": [{"formula": "TaO(PO4)", "space_group": "Pnma", "share_of_atoms": 0.538, "formation_energy_eV_per_atom": -2.917, "structure_is_from": "the Materials Project"}, {"formula": "Ni2P2O7", "space_group": "P2_1/c", "share_of_atoms": 0.423, "formation_energy_eV_per_atom": -2.1, "structure_is_from": "the Materials Project"}, {"formula": "O2", "share_of_atoms": 0.038}], "energy_above_that_mixture_meV_per_atom": 129}, "notes_on_the_results": {"notes": ["Through its 6 O, Ni shares edges with 2 Ni, and corners with 2 Ta and 4 P. Through its 6 O, Ta shares an edge with 1 P, and corners with 2 Ni and 3 P. Through its 4 O, P1 shares an edge with 1 Ta, and corners with 2 Ni. Through its 4 O, P2 shares corners with 2 Ni and 3 Ta.", "No other structure of this formula was found to lie lower.", "The magnetic order is undecided, since the lowest states are too close to rank with confidence.", "The gap depends on the order: in r²SCAN+U and on the same k-points, another state, with a net moment of 3.0 μB per formula unit, has a gap that is 0.05 eV narrower.", "Occupations of the d shells' natural orbitals, out of 1 for each spin, with U = 2.4 eV on Ni: Ni, majority 1.00 × 3, 0.99 × 2 and minority 1.00 × 2, 0.89, 0.15, 0.13.", "The electrons with a U may settle in several states, and this is the lowest that a search found in this cell.", "The band gap is direct, at Γ. The valence bands are as high at the zone-boundary point k = (0, 0, 0.5), to within 0.01 eV. Here k is in the reciprocal axes of the conventional cell.", "Spin–orbit coupling changes the gap by at most a third, and on average narrows the direct gaps by under a third of the least one, so the bands are taken not to be inverted by it. Its band edges weren't searched for again with spin–orbit coupling, so its gap with that may be too wide."]}, "run_times": {"relaxation_and_ground_state": ["The learned potential PET-OMat, first guess at the structure, which DFT may not use (52 atoms): 17 s on 4 vCPUs (AMD EPYC).", "r²SCAN+U single point, 25 runs: from 15 s (52 atoms, 24 k-points, light settings) to 5.5 min (104 atoms, 32 k-points, spin-polarised) on 16 vCPUs (Intel Xeon), summing to 33 min.", "r²SCAN+U search for the lowest filling of the orbitals, 2 runs (52 atoms, 4 k-points, spin-polarised, light settings): 1.9 to 8.2 min each on 4 vCPUs (Intel Xeon).", "r²SCAN+U relaxation, 4 runs: from 42 s (52 atoms, 24 k-points, 9 steps) to 4.8 min (104 atoms, 16 k-points, spin-polarised, 14 steps) on 16 vCPUs, summing to 9.9 min.", "r²SCAN+U single point with band energies, 3 runs (52 atoms, spin-polarised): from 39 s (16 k-points, bands at 12 k-points) to 2.2 min (60 k-points, bands at 52 k-points) on 16 vCPUs, summing to 4.0 min.", "r²SCAN+U+SOC single point with band energies (52 atoms, 16 k-points, bands at 12 k-points): 3.2 min on 16 vCPUs (Intel Xeon).", "Together these used 14 vCPU-hours."]}}